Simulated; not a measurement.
{"formula": "AgCd2GaSe2S2", "space_group": "Pm", "property": "dielectric response", "method": {"name": "r²SCAN perturbation theory for the field, and r²SCAN+rVV10 finite displacements for the vibrations, at 0 K", "program": "dft", "known_error": "In our tests against measurements, in r²SCAN, electronic permittivities were typically 5% off (81 crystals)."}, "notes": ["HSE06, or a U, can also open a gap in a crystal that is really a metal, and an insulator's response then doesn't apply to it.", "The remaining notes are on the crystal's structure and ground state.", "r²SCAN+rVV10 puts Cu's and Ag's filled d levels too high, so such a compound's gap is typically 0.6 to 1.1 eV too narrow, and can close."], "values": {"static_permittivity": null, "electronic_permittivity": null, "ionic_permittivity": null, "refractive_index": null, "principal_refractive_indices": null, "birefringence": null, "reflectance_below_the_gap": null, "electronic_polarisability_Å3_per_formula_unit": null, "static_permittivity_tensor": null, "electronic_permittivity_tensor": null, "born_charges_e": null, "infrared_active_frequencies_cm-1": null, "permittivity_that_each_adds": null, "other_optical_frequencies_cm-1": null, "highest_polar_longitudinal_frequency_cm-1": null}, "structure": {"cell": {"a": 6.802, "b": 4.057, "c": 7.253, "beta": 91.28}, "sites": [["Ag", "1a", 0, 0, 0], ["Cd", "1b", 0.0036, 0.5, 0.478], ["Cd", "1b", 0.5336, 0.5, 0.1313], ["Ga", "1a", 0.5109, 0, 0.6379], ["Se", "1a", 0.377, 0, 0.9408], ["Se", "1a", 0.8592, 0, 0.6602], ["S", "1b", 0.3934, 0.5, 0.4826], ["S", "1b", 0.8923, 0.5, 0.1574]], "relaxed_in": "r²SCAN+rVV10", "starting_structure": "a calculated one from the Materials Project"}, "ground_state": {"method": "r²SCAN+rVV10", "program": "dft", "energy_above_hull_meV_per_atom": 114, "magnetic_order": "none"}, "notes_on_the_results": {"notes": ["No permittivity is given. In r²SCAN+rVV10 the crystal has no gap, so it screens a steady field completely.", "The crystal has no gap in r²SCAN+rVV10, and a separate run found one of 0.18 eV in HSE06.", "The remaining notes are on the crystal's structure and ground state.", "Another structure of this formula, one from the Materials Project in space group Cm, lies 30 meV per atom below the crystal."]}}